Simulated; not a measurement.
{"formula": "TaOF3", "space_group": "P4_2/mnm", "property": "refractive index and optical absorption", "method": {"name": "r²SCAN+rVV10 by independent particles, moved to HSE06's gap, without excitons, local fields, phonons or spin–orbit coupling", "program": "dft", "known_error": "In our tests on 54 crystals with direct gaps over 1.2 eV, it missed the refractive index measured below the gap by 3% on average, while Abbe numbers were about a quarter too high, and absorption near the edge was often only half the measured."}, "notes": ["Local fields would lower the index and the absorption most for light polarised perpendicular to its chains.", "The onsets share the error of HSE06's gap. In our tests on 35 oxides of early transition metals to which it gave over 4 eV, HSE06's gap was always wider than the measured one, mostly an edge of absorption, by 1.0 eV on average.", "The remaining notes are on the crystal's structure and ground state.", "In a wide-gap oxide of Ti, V, Nb, Ta, Mo or W, the gap in r²SCAN+rVV10 is typically 0 to 15% below the measured edge of absorption, by our tests."], "caution": "The crystal's structure or ground state is in some doubt; see the notes after the results.", "values": {"refractive_index_at_long_wavelengths": 1.75, "electronic_permittivity": 3.08, "refractive_index_at_589_nm": 1.78, "refractive_index_at_589_nm_by_polarisation": {"across c": 1.66, "along c": 2.01}, "birefringence_at_long_wavelengths": 0.318, "birefringence_at_589_nm": 0.355, "abbe_number": 37, "onset_of_direct_absorption_at_1_per_μm_eV": 5.89, "onset_above_band_gap_eV": 0.22, "onset_of_direct_absorption_at_10_per_μm_eV": 5.92, "direct_absorption_at_589_nm_per_μm": 0, "efficiency_of_an_ideal_solar_cell_0.5_μm_thick_by_direct_absorption_percent": 0.0}, "structure": {"cell": {"a": 8.335, "c": 3.795}, "sites": [["Ta", "4f", 0.1456, 0.1456, 0], ["O", "4g", 0.374, 0.626, 0], ["F", "4g", 0.1035, 0.8965, 0], ["F", "8i", 0.1242, 0.3653, 0]], "relaxed_in": "r²SCAN+rVV10", "starting_structure": "a calculated one from the Open Quantum Materials Database"}, "ground_state": {"method": "r²SCAN+rVV10", "program": "dft", "energy_above_hull_meV_per_atom": 72, "magnetic_order": "none"}, "notes_on_the_results": {"notes": ["Every transition is moved up by 1.10 eV, which makes the least direct gap 5.82 eV, as in HSE06. The band gap in HSE06 is 5.67 eV, and without phonons nothing is absorbed between the two.", "The transition across r²SCAN+rVV10's least direct gap, at Γ, is forbidden or nearly so: its Kane energy 2|p|²/m is under 0.01 eV. The first transition at that point whose mean Kane energy is 1 eV or more lies 0.12 eV higher.", "Some polarisation reaches 1 per μm at 5.88 eV, and at 6.40 eV all of them do, a spread of 0.52 eV. By axis, it is first reached at 6.40 eV across c and 5.88 eV along c.", "Up to 13 eV, the mean ε₂, smoothed by 0.1 eV, has 5 peaks, of which the lowest in energy and the most prominent are 5.0 at 6.5 eV, 4.6 at 7.1 eV, 3.6 at 9.2 eV and 3.2 at 11.9 eV.", "The remaining notes are on the crystal's structure and ground state.", "The crystal lies 72 meV per atom above another structure of this formula, one from OQMD in space group Cmcm."]}, "run_times": {"this_property": ["HSE06 single point with band energies (20 atoms, 45 k-points, bands at 6 k-points): 21 s on 16 vCPUs (AMD EPYC).", "r²SCAN+rVV10 single point with independent-particle optics (20 atoms, 72 k-points, 36-point k-mesh for the optics, 158 bands, k·p interpolation between the k-points): 70 s on 4 vCPUs (AMD EPYC).", "r²SCAN+rVV10 single point with independent-particle optics (20 atoms, 72 k-points, 1 k-point for the optics, 57 empty bands): 23 s on 4 vCPUs (AMD EPYC).", "Together these used 12 vCPU-minutes."]}}